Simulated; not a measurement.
{"series": "XPS lines: The electrode's outermost Ti site at interface 1, in a stack of amorphous HfO₂ between Ti₃AlC(001) electrodes, by what takes it", "what_changes": "what takes it. The atom with the hole differs too, as each member says", "about": "These values are gathered from the members' own records, and the series may have further members that aren't given here. A pair of members is compared in the methods that have both. The methods disagree on it if two put it in opposite orders, each by more than any stated margin, and it's otherwise too close to tell if one is within that margin. Signs are counted likewise. A percentage is null where the mean size is within the margin. Agreement between methods doesn't show that they're right.", "quantities": [{"quantity": "the change that the defect makes in an atom's Al 2p binding energy, in eV", "methods_and_checks": ["XPS binding energies by ΔSCF in VASP 6.6.1, with plane waves to 420 eV and PAW potentials, in the meta-GGA r²SCAN, the meta-GGA LAK and the GGA PBEsol, each self-consistent. A binding energy is the total energy with one core electron taken from one atom, less the ground state's, with the atoms held. The valence electrons relax about the hole. The hole is spherical and has no spin, and the other core electrons are frozen, so there are no multiplets, spin–orbit splittings, satellites or widths. The structures were relaxed beforehand in our DFT code's r²SCAN. The runs have the one k-point (¼, ¼, 0), 0.2 eV of Gaussian smearing and no spin. The electron goes to the Fermi level, so the cell stays neutral. The hole's periodic images are removed by this study's own model of a Gaussian charge between grounded plates, with the oxide's calculated optical permittivity. The metal's electrons screen the hole, partly on its own atom, whose gain is counted in the bands within about 1 eV of the Fermi level. Holes are made only in the metal and within about 5.5 Å of it, since in so small a cell a further one and its images can pull the oxide's conduction band down to the Fermi level. The defect has the lowest form that a search found near its site, from starts that were built by rule or proposed by learned potentials. It's named as it was built, and its bonds show what it became. Only a few of the added and near atoms have a hole. Most near ones were picked for a bond to an added atom or for the largest change of their potential in our DFT code, so they aren't typical. The Fermi level sets its charge. Its own images are removed by that model too, with the static permittivity and a charge that is fitted to the far atoms' levels. Each binding energy is calculated as a difference from the same line in a gas, and put on an absolute scale by the measured Al 2p at 79.33 eV in Al(C₅H₇O₂)₃ (as given in Schaaf, Lawrence Berkeley Laboratory preprint LBL-4176, 1975, on an old scale that is probably about 0.2 eV low). A shift uses no measured value. Against measurements, this study's HSE06 values (r²SCAN's at metals) were off on average by 0.32 eV (28.4%) in 55 shifts of atoms at interfaces or defects (with the right sign in 50 of the 51 of 0.3 eV or more), 0.33 eV (12.1%) in 16 shifts between layers (with the right sign in 16 of the 16 of 0.3 eV or more) and 0.42 eV (42% of a typical shift of 1 eV) in 38 lines counted from another element's or from a metal's Fermi level. Our marks are 25% with nine right signs in ten for each of the first two groups, and 0.5 eV for the third. By those, the first misses. Without GeO₂'s values, whose miss led us to change Ge's PAW file, the first group was 0.29 eV (26.6%) off, and the first misses. 49 more measured values have no calculated one. A measured peak's assignment to a bonding is itself often inferred, and some were measured on another shell, as Ga's and Ge's 3d. As a test of the frozen core, HSE06's shifts between gas molecules were set against all-electron ΔSCF in PySCF: Al 2p was, on average over 2 shifts, 0.15 eV (12%) off. Each value is one atom's, in one small model, and atoms of one bonding differ by a few tenths of an eV in a glass. The core is frozen but for the hole."], "members": [{"member": "Al in place of Ti (built at Ti84), in the electrode's outer plane at interface 1: Al89, bonded to the added Al, with bonds to seven Ti, one Al and one Hf", "r²SCAN": 0.1, "LAK": 0.1, "PBEsol": 0.09}, {"member": "a vacancy of Ti (built at Ti84), in the electrode's outer plane at interface 1: Al91, 3.1 Å from the defect's centre, with bonds to seven Ti and one O", "r²SCAN": -0.18, "LAK": -0.21, "PBEsol": -0.16}], "agreement": {"margin": 0.1, "all methods": {"on_each_member's_sign": {"agree": 1, "disagree": 0, "too_close_to_tell": 1}, "on_each_pair's_order": {"agree": 1, "disagree": 0}}, "LAK against r²SCAN": {"on_each_member's_sign": {"agree": 1, "disagree": 0, "too_close_to_tell": 1}, "on_each_pair's_order": {"agree": 1, "disagree": 0}, "mean_difference": -0.015, "mean_absolute_difference_as_percent_of_the_mean_size": 10.7, "mean_absolute_difference_in_changes_between_members_as_percent_of_their_mean_size": 10.7}, "PBEsol against r²SCAN": {"on_each_member's_sign": {"agree": 1, "disagree": 0, "too_close_to_tell": 1}, "on_each_pair's_order": {"agree": 1, "disagree": 0}, "mean_difference": 0.005, "mean_absolute_difference_as_percent_of_the_mean_size": 10.7, "mean_absolute_difference_in_changes_between_members_as_percent_of_their_mean_size": 10.7}}}, {"quantity": "the change that the defect makes in an atom's C 1s binding energy, in eV", "methods_and_checks": ["XPS binding energies by ΔSCF in VASP 6.6.1, with plane waves to 420 eV and PAW potentials, in the meta-GGA r²SCAN, the meta-GGA LAK and the GGA PBEsol, each self-consistent. A binding energy is the total energy with one core electron taken from one atom, less the ground state's, with the atoms held. The valence electrons relax about the hole. The hole is spherical and has no spin, and the other core electrons are frozen, so there are no multiplets, spin–orbit splittings, satellites or widths. The structures were relaxed beforehand in our DFT code's r²SCAN. The runs have the one k-point (¼, ¼, 0), 0.2 eV of Gaussian smearing and no spin. The electron goes to the Fermi level, so the cell stays neutral. The hole's periodic images are removed by this study's own model of a Gaussian charge between grounded plates, with the oxide's calculated optical permittivity. The metal's electrons screen the hole, partly on its own atom, whose gain is counted in the bands within about 1 eV of the Fermi level. Holes are made only in the metal and within about 5.5 Å of it, since in so small a cell a further one and its images can pull the oxide's conduction band down to the Fermi level. The defect has the lowest form that a search found near its site, from starts that were built by rule or proposed by learned potentials. It's named as it was built, and its bonds show what it became. Only a few of the added and near atoms have a hole. Most near ones were picked for a bond to an added atom or for the largest change of their potential in our DFT code, so they aren't typical. The Fermi level sets its charge. Its own images are removed by that model too, with the static permittivity and a charge that is fitted to the far atoms' levels. Each binding energy is calculated as a difference from the same line in a gas, and put on an absolute scale by the measured C 1s at 290.91 eV in CH₄ (as given in Huang, J. Chem. Theory Comput., 20, 7990, 2024). A shift uses no measured value. Against measurements, this study's HSE06 values (r²SCAN's at metals) were off on average by 0.32 eV (28.4%) in 55 shifts of atoms at interfaces or defects (with the right sign in 50 of the 51 of 0.3 eV or more), 0.33 eV (12.1%) in 16 shifts between layers (with the right sign in 16 of the 16 of 0.3 eV or more) and 0.42 eV (42% of a typical shift of 1 eV) in 38 lines counted from another element's or from a metal's Fermi level. Our marks are 25% with nine right signs in ten for each of the first two groups, and 0.5 eV for the third. By those, the first misses. Without GeO₂'s values, whose miss led us to change Ge's PAW file, the first group was 0.29 eV (26.6%) off, and the first misses. 49 more measured values have no calculated one. A measured peak's assignment to a bonding is itself often inferred, and some were measured on another shell, as Ga's and Ge's 3d. As a test of the frozen core, HSE06's shifts between gas molecules were set against all-electron ΔSCF in PySCF: C 1s was, on average over 6 shifts, 0.09 eV (2%) off, mostly too large. Each value is one atom's, in one small model, and atoms of one bonding differ by a few tenths of an eV in a glass. The core is frozen but for the hole."], "members": [{"member": "Al in place of Ti (built at Ti84), in the electrode's outer plane at interface 1: C64, bonded to the added Al, with bonds to five Ti and one Al", "r²SCAN": 0.09, "LAK": 0.08, "PBEsol": 0.07}, {"member": "a vacancy of Ti (built at Ti84), in the electrode's outer plane at interface 1: C64, 2.1 Å from the defect's centre, with bonds to five Ti", "r²SCAN": -0.34, "LAK": -0.4, "PBEsol": -0.33}], "agreement": {"margin": 0.1, "all methods": {"on_each_member's_sign": {"agree": 1, "disagree": 0, "too_close_to_tell": 1}, "on_each_pair's_order": {"agree": 1, "disagree": 0}}, "LAK against r²SCAN": {"on_each_member's_sign": {"agree": 1, "disagree": 0, "too_close_to_tell": 1}, "on_each_pair's_order": {"agree": 1, "disagree": 0}, "mean_difference": -0.035, "mean_absolute_difference_as_percent_of_the_mean_size": 16.3, "mean_absolute_difference_in_changes_between_members_as_percent_of_their_mean_size": 11.6}, "PBEsol against r²SCAN": {"on_each_member's_sign": {"agree": 1, "disagree": 0, "too_close_to_tell": 1}, "on_each_pair's_order": {"agree": 1, "disagree": 0}, "mean_difference": -0.005, "mean_absolute_difference_as_percent_of_the_mean_size": 7.0, "mean_absolute_difference_in_changes_between_members_as_percent_of_their_mean_size": 7.0}}}, {"quantity": "the change that the defect makes in an atom's O 1s binding energy, in eV", "methods_and_checks": ["XPS binding energies by ΔSCF in VASP 6.6.1, with plane waves to 420 eV and PAW potentials, in the meta-GGA r²SCAN, the meta-GGA LAK and the GGA PBEsol, each self-consistent. A binding energy is the total energy with one core electron taken from one atom, less the ground state's, with the atoms held. The valence electrons relax about the hole. The hole is spherical and has no spin, and the other core electrons are frozen, so there are no multiplets, spin–orbit splittings, satellites or widths. The structures were relaxed beforehand in our DFT code's r²SCAN. The runs have the one k-point (¼, ¼, 0), 0.2 eV of Gaussian smearing and no spin. The electron goes to the Fermi level, so the cell stays neutral. The hole's periodic images are removed by this study's own model of a Gaussian charge between grounded plates, with the oxide's calculated optical permittivity. The metal's electrons screen the hole, partly on its own atom, whose gain is counted in the bands within about 1 eV of the Fermi level. Holes are made only in the metal and within about 5.5 Å of it, since in so small a cell a further one and its images can pull the oxide's conduction band down to the Fermi level. The defect has the lowest form that a search found near its site, from starts that were built by rule or proposed by learned potentials. It's named as it was built, and its bonds show what it became. Only a few of the added and near atoms have a hole. Most near ones were picked for a bond to an added atom or for the largest change of their potential in our DFT code, so they aren't typical. The Fermi level sets its charge. Its own images are removed by that model too, with the static permittivity and a charge that is fitted to the far atoms' levels. Each binding energy is calculated as a difference from the same line in a gas, and put on an absolute scale by the measured O 1s at 539.9 eV in H₂O (as given in Huang, J. Chem. Theory Comput., 20, 7990, 2024). A shift uses no measured value. Against measurements, this study's HSE06 values (r²SCAN's at metals) were off on average by 0.32 eV (28.4%) in 55 shifts of atoms at interfaces or defects (with the right sign in 50 of the 51 of 0.3 eV or more), 0.33 eV (12.1%) in 16 shifts between layers (with the right sign in 16 of the 16 of 0.3 eV or more) and 0.42 eV (42% of a typical shift of 1 eV) in 38 lines counted from another element's or from a metal's Fermi level. Our marks are 25% with nine right signs in ten for each of the first two groups, and 0.5 eV for the third. By those, the first misses. Without GeO₂'s values, whose miss led us to change Ge's PAW file, the first group was 0.29 eV (26.6%) off, and the first misses. 49 more measured values have no calculated one. A measured peak's assignment to a bonding is itself often inferred, and some were measured on another shell, as Ga's and Ge's 3d. Of the shifts in the first two groups, O's 12 were 0.50 eV (32.1%) off. As a test of the frozen core, HSE06's shifts between gas molecules were set against all-electron ΔSCF in PySCF: O 1s was, on average over 15 shifts, 0.02 eV (1%) off. Each value is one atom's, in one small model, and atoms of one bonding differ by a few tenths of an eV in a glass. The core is frozen but for the hole."], "members": [{"member": "Al in place of Ti (built at Ti84), in the electrode's outer plane at interface 1: O185, bonded to the added Al, with bonds to two Hf and one Al", "r²SCAN": 0.16, "LAK": 0.13, "PBEsol": 0.17}, {"member": "a vacancy of Ti (built at Ti84), in the electrode's outer plane at interface 1: O185, 2.2 Å from the defect's centre, with bonds to two Hf", "r²SCAN": -0.41, "LAK": -0.38, "PBEsol": -0.39}], "agreement": {"margin": 0.1, "all methods": {"on_each_member's_sign": {"agree": 2, "disagree": 0}, "on_each_pair's_order": {"agree": 1, "disagree": 0}}, "LAK against r²SCAN": {"on_each_member's_sign": {"agree": 2, "disagree": 0}, "on_each_pair's_order": {"agree": 1, "disagree": 0}, "mean_difference": 0.0, "mean_absolute_difference_as_percent_of_the_mean_size": 10.5, "mean_absolute_difference_in_changes_between_members_as_percent_of_their_mean_size": 10.5}, "PBEsol against r²SCAN": {"on_each_member's_sign": {"agree": 2, "disagree": 0}, "on_each_pair's_order": {"agree": 1, "disagree": 0}, "mean_difference": 0.015, "mean_absolute_difference_as_percent_of_the_mean_size": 5.3, "mean_absolute_difference_in_changes_between_members_as_percent_of_their_mean_size": 1.8}}}]}